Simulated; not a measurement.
{"material": "amorphous Si₅₄Al₃₃Ca₁₃ oxide", "nominal_atomic_percent": {"Al": 12.2, "Ca": 4.81, "O": 63.03, "Si": 19.96}, "how_its_cells_were_made": "The learned potential PET-MAD-S 1.6 cooled 6 melts of about 99 atoms (starting temperature 3800 to 4100 K) at 85 to 90 K/ps, with its pressure corrected to DFT's, to 45% of their starting temperature, and then to 300 K in a few ps. VASP, in r²SCAN+rVV10 without spin, then relaxed each glass's atoms and volume at 0 K. Springs kept the hot anions from pairing. So fast a quench leaves more disorder than a real glass has, and the composition may really crystallise or unmix.", "cell": "Number 3 of 6. One cell's values scatter about the glass's.", "atoms_in_the_cell": {"Al": 12, "Ca": 5, "O": 63, "Si": 20}, "structure": {"method": "A learned potential's quench, last relaxed in r²SCAN+rVV10 by our DFT code.", "cubic_cell_side_angstrom": 11.16, "positions_angstrom": {"Al": [[7.46, 5.09, 1.51], [5.93, 5.47, 4.22], [3.95, 4.48, 5.68], [10.46, 4.75, 2.45], [7.59, 8.11, 0.19], [3.03, 8.83, 9.14], [10.37, 9.29, 1.57], [9.76, 6.55, 0.19], [5.69, 3.8, 10.22], [3.38, 0.24, 2.33], [7.31, 7.81, 3.0], [8.55, 7.32, 8.47]], "Ca": [[7.06, 4.79, 7.51], [1.58, 9.0, 6.03], [0.26, 0.95, 2.51], [6.15, 2.57, 2.35], [4.65, 7.96, 1.43]], "O": [[6.9, 9.16, 1.87], [5.92, 7.8, 10.62], [3.28, 5.59, 6.84], [7.11, 6.8, 1.5], [10.28, 3.27, 3.42], [5.74, 4.64, 5.81], [2.05, 1.05, 8.59], [0.62, 2.0, 5.12], [6.48, 0.2, 8.95], [6.67, 3.91, 0.5], [4.17, 5.11, 4.02], [1.7, 5.33, 3.87], [6.37, 2.89, 8.8], [9.11, 6.0, 7.38], [0.37, 10.39, 7.69], [2.59, 0.44, 6.11], [6.05, 7.15, 3.96], [8.22, 10.71, 4.95], [4.18, 1.61, 1.6], [8.61, 8.28, 4.01], [10.35, 9.49, 5.71], [10.61, 6.29, 3.23], [4.12, 3.25, 10.71], [6.96, 4.55, 3.13], [2.08, 10.76, 1.36], [3.23, 3.89, 2.05], [2.02, 7.81, 8.0], [9.18, 1.92, 5.38], [9.51, 8.69, 8.1], [8.31, 1.02, 10.64], [9.29, 8.05, 1.04], [3.22, 6.52, 1.92], [11.15, 6.28, 10.38], [10.27, 10.12, 3.18], [3.5, 10.1, 8.03], [10.29, 10.88, 0.77], [10.28, 4.15, 5.95], [6.83, 0.61, 2.79], [3.17, 8.78, 10.92], [10.75, 0.86, 9.59], [0.71, 8.62, 1.01], [2.41, 5.59, 9.41], [0.13, 6.57, 5.75], [4.22, 7.38, 8.73], [4.64, 10.2, 2.42], [3.14, 2.95, 5.45], [1.45, 8.04, 4.14], [4.54, 1.4, 7.65], [6.06, 11.09, 0.36], [6.83, 7.21, 8.1], [6.95, 1.4, 6.64], [9.08, 0.07, 7.32], [10.42, 2.23, 0.61], [0.6, 4.36, 1.38], [1.4, 10.05, 9.97], [0.39, 5.26, 7.93], [2.4, 0.97, 3.62], [0.57, 3.72, 9.96], [9.22, 5.15, 1.22], [7.91, 9.58, 10.38], [1.84, 2.23, 0.57], [8.46, 6.86, 10.17], [5.69, 5.34, 9.38]], "Si": [[10.54, 5.55, 6.73], [6.11, 1.47, 8.05], [0.81, 5.26, 9.49], [3.36, 2.8, 0.87], [2.93, 6.44, 8.13], [1.83, 9.52, 0.35], [0.85, 0.07, 9.01], [10.4, 2.89, 4.98], [3.0, 5.29, 2.85], [10.01, 9.92, 7.26], [0.71, 6.64, 4.17], [5.74, 6.95, 9.28], [9.88, 0.9, 10.96], [2.25, 1.68, 5.08], [3.24, 0.46, 7.62], [6.16, 10.64, 1.94], [9.33, 9.63, 4.41], [0.56, 3.21, 0.31], [7.2, 10.99, 10.36], [8.31, 0.74, 6.05]]}}, "density": {"method": "The volume that VASP's r²SCAN+rVV10 gave after the learned potential's quench.", "known_error": "It was 4% from the measured density (root mean square) in 45 oxide glasses and dense films.", "g_per_cm3": 2.5}, "thermal_conductivity": {"method": "Calculated by the harmonic theory of Allen and Feldman, in r²SCAN+rVV10 without spin, by our plane-wave PAW DFT code. That relaxed the cell's atoms again at its volume, to 0.003 eV/Å, and found its force constants by perturbation theory, at 500 eV and Γ. They were interpolated to 4×4×4 wavevectors, with the long-ranged forces of the Born charges. A mode's diffusivity sums its couplings to the others by the heat flux, and we gave that sum's delta function a Gaussian's standard deviation of 1.4 meV, which is four spacings of the lower half of the modes. The modes have Bose–Einstein statistics, and the structure is frozen at every temperature. Anharmonicity, the long free paths of sound waves, any electrons' heat and a film's interfaces are left out.", "known_error": "It usually reads low, and it failed its check on films. For about 55 bulk oxide glasses at room temperature, it gave a median 0.8 of the measured value, and 0.65 to 1.1 for eight in ten. About a quarter of those were measured as diffusivities, which we multiplied by our own heat capacities. For 19 oxide and nitride films the median was 0.8 too, but that range was 0.5 to 1.6, and it predicted the changes between one laboratory's films no better than assuming none. In–Zn and In–Ga–Zn oxides read 0.45 to 0.75, and no oxide of Hf or Zr could be checked. Other temperatures are nearly unchecked, and the cold values can be much lower still, as Si₃N₄'s was at 100 K.", "at_300_k_w_per_m_k": 0.969, "along_x_y_and_z_at_300_k_w_per_m_k": [0.948, 0.893, 1.07], "by_temperature_w_per_m_k": {"100 K": 0.47, "150 K": 0.665, "200 K": 0.8, "250 K": 0.897, "300 K": 0.969, "400 K": 1.07, "500 K": 1.12, "600 K": 1.16}}, "dielectric_response": {"method": "Perturbation theory in r²SCAN+rVV10 by our DFT code, on a shifted 2×2×2 mesh, with the ions' part from the harmonic modes at Γ. One soft mode can dominate that part in a cell.", "known_error": "These weren't themselves checked against measurements. In 356 oxide cells both constants were a median 2% above those of a method in VASP, whose static constant erred by about 25% against measured oxides. That one was 1.6 to 1.8 times too high for five of nine films with much La or Zr, and only 0.4 to 0.6 of the four highest measured constants, those of Nb₂O₅, SrTa₂O₆, LaLuO₃ and a bismuth borate.", "electronic_dielectric_constant": 2.38, "static_dielectric_constant": 6.29, "mean_born_charges_e": {"Al": 2.65, "Ca": 2.31, "O": -1.69, "Si": 3.16}}, "run_times": ["r²SCAN+rVV10 relaxation, perturbation theory with a field and Allen–Feldman sums in our DFT code (100 atoms): 404 s on 16 vCPUs (AMD EPYC)."]}